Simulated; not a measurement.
{"formula": "SnVSe2", "space_group": "P-6m2", "property": "electric field gradients and quadrupole couplings", "method": {"name": "r²SCAN", "program": "dft", "known_error": "In our tests on 74 crystals, none a known magnet or with a U, 83 quadrupole couplings lay typically 10% from the measured ones, but small ones can be far off, and in four salts with nearly degenerate d orbitals Fe's Mössbauer splittings were mostly 1.6 to 3 times too large."}, "notes": ["The gradients are for atoms at rest. Vzz is the tensor's principal value of largest size. A coupling is the size of eQVzz/h, for the isotope's tabulated quadrupole moment Q (Stone, IAEA, INDC(NDS)-0833, 2021).", "Spin–orbit coupling is left out, which can move the gradients at and beside Sn. In our tests it moved some heavy elements' by next to nothing, and Bi's in Bi₂Se₃ by over half.", "The gradients are those of the magnetic state, whose order, uneven filling of the orbitals or slight distortion can give a site a gradient or an asymmetry that the structure's symmetry forbids. Where it makes a site's atoms differ, the largest is given. An NQR line leaves out the hyperfine field of that order, which would split it.", "The remaining notes are on the crystal's structure and ground state.", "Without a U, r²SCAN can turn an insulating sulfide or selenide with moments into a metal, as r²SCAN did GaV₄S₈ in our tests, though most such metals had no gap in HSE06 either.", "r²SCAN can give a metal moments that are too large, or that the real one lacks, and can choose the wrong order."], "caution": "Some of these results are doubtful; see the notes after them.", "structure": {"cell": {"a": 3.409, "c": 8.969}, "sites": [["Sn", "1a", 0, 0, 0], ["V", "1d", "1/3", "2/3", 0.5], ["Se", "2g", 0, 0, 0.3284]], "relaxed_in": "r²SCAN", "starting_structure": "a calculated one from the Alexandria database"}, "values": {"sites": {"Sn": {"Vzz_1e21_V_per_m2": 12.8, "asymmetry": 0.09}, "V": {"Vzz_1e21_V_per_m2": -4.17, "asymmetry": 0.52, "Vzz_axis": "along c", "isotope": "51V", "quadrupole_coupling_size_MHz": 5.24, "highest_NQR_line_MHz": 1.09}, "Se": {"Vzz_1e21_V_per_m2": 3.49, "asymmetry": 0.32}}}, "ground_state": {"method": "r²SCAN", "program": "dft", "energy_above_hull_meV_per_atom": 134, "magnetic_order": "antiferromagnetic"}, "notes_on_the_results": {"notes": ["By Löwdin's projections, V's d orbitals hold 3.88 electrons, and dxy + dx²−y² − (dxz + dyz)/2 − dz² is −0.13, with z along the axis of Vzz. These counts move charge from anions to cations, so they compare only between sites with like neighbours, and to about 0.03 electron. A positive imbalance makes Vzz more positive, but uneven p orbitals, which aren't counted, often outweigh it.", "At Sn and Se, a coarser mesh of k-points may change the gradient by up to a quarter, or by 0.04 × 10²¹ V/m² where it is small.", "The remaining notes are on the crystal's structure and ground state.", "In its magnetic order, a distortion strains the crystal by up to 0.9% and shifts atoms by up to 0.03 Å, which is averaged out in the structure that is given."]}, "run_times": {"this_property": ["r²SCAN single point with electric field gradients, 2 runs (8 atoms, spin-polarised): 97 s (1,040 k-points) and 2.6 min (2,160 k-points) on 16 vCPUs (AMD EPYC).", "r²SCAN single point (8 atoms, 1,600 k-points, spin-polarised): 2.2 min on 16 vCPUs (AMD EPYC).", "Together these used 1.7 vCPU-hours."]}}